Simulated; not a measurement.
{"formula": "BaAg2In2", "space_group": "C2/c", "property": "optical response and colour of a metal", "method": {"name": "r²SCAN", "program": "dft", "known_error": "In our tests on 21 metals, its reflectance near 633 nm missed the measured one by 4 percentage points in the median, but by 19 to 28 in copper, TiN and AuAl₂, and in an earlier test by 38 in VN."}, "notes": ["The spectrum is that of independent particles, without local fields or spin–orbit coupling. The free electrons' damping isn't calculated, but taken as 0.1 eV. The transitions between bands are smeared by 0.1 eV, and their lifetimes, which would smooth peaks and dips, are left out.", "A reflectance is a flat surface's at normal incidence, and the colour is that of its mirror reflection in daylight. They and ε are means over polarisations. The film is free-standing and has that mean ε, and the sunlight is AM1.5G. The sphere is far smaller than the wavelength, and a value for a range is a mean over photon energy.", "r²SCAN puts the filled d bands of Ag too high, so any transitions from them begin too low, in a true metal by some tenths of an eV.", "The lowest plasmon is taken as the first energy at which ε₁ rises through zero with an ε₂ under 2, or under 5 if that zero is sharp. The strongest peak of energy loss can lie far higher. Over 8 eV ε₁ often grazes zero, so the plasmon can be many eV wide, and another zero could have counted. Its energy hasn't been tested against measurement."], "caution": "The crystal's structure or ground state is in some doubt; see the notes after the results.", "values": {"unscreened_plasma_energy_of_free_electrons_eV": 3.73, "least_unscreened_plasma_energy_over_polarisations_eV": 3.51, "polarisation_of_plasmon_and_onset": "none, as they are those of the mean ε", "lowest_plasmon_eV": 8.99, "interband_onset_eV": null, "reflectance_percent": {"450 nm": 53, "550 nm": 58, "633 nm": 62, "650 nm": 62}, "permittivity_at_633_nm": {"ε1": -8.5, "ε2": 14}, "interband_ε2": {"0.5 eV": 77, "0.75 eV": 55, "1 eV": 37, "1.25 eV": 24, "1.5 eV": 17, "2 eV": 13, "3 eV": 8.9, "5 eV": 3.8}, "plasmonic_quality_−ε1/ε2_at_633_nm": 0.61, "colour_CIELAB": {"L*": 81, "a*": 2, "b*": 4, "C*": 5}, "sunlight_absorbed_by_an_opaque_piece_percent": 36, "daylight_through_a_10_nm_film_percent": 35, "width_of_hyperbolic_range_eV": 0.0, "absorption_of_a_small_sphere_in_water_um2_per_um3": {"400 to 700 nm": 24, "700 to 1350 nm": 5.8}, "mean_interband_ε2_from_800_to_2500_nm": 39}, "structure": {"cell": {"a": 12.43, "b": 6.156, "c": 9.039, "beta": 126.67}, "sites": [["Ba", "4e", 0, 0.1199, 0.25], ["Ag", "8f", 0.0745, 0.3816, 0.9488], ["In", "8f", 0.21, 0.37, 0.7781]], "relaxed_in": "r²SCAN", "starting_structure": "a calculated one from the Alexandria database"}, "ground_state": {"method": "r²SCAN", "program": "dft", "energy_above_hull_meV_per_atom": 61, "magnetic_order": "none"}, "notes_on_the_results": {"notes": ["The free electrons' plasma energy is 3.73 eV (3.9 along b, 3.8 perpendicular to the bc plane and 3.5 along c). With the transitions between bands, the lowest plasmon lies at 8.99 eV, where the mean ε₁ rises through zero and ε₂, with the free electrons' part, is 1.2.", "The mean ε₂ of the transitions between bands is already over 1 at 0.3 eV, the lowest energy that is looked at, so no onset is given. A clear window, in which it stays under 1 just above the plasmon, is looked for only where the plasmon lies under 5 eV.", "At 633 nm, by axis, ε is −12 + 15i along b, −8.8 + 14i at 17° from c and −5.0 + 13i at 19° from a. Depending on the polarisation, the reflectance runs from 57 to 68%, a contrast of 11 points.", "The absorption of a small sphere of it in water has no strong, clear peak between 0.5 and 5 eV, but rises to 121 μm² per μm³ by 5 eV. The sphere's plasmon needs ε₁ near −3.5 and a small ε₂.", "The remaining notes are on the crystal's structure and ground state.", "Another structure of this formula, one built by analogy with a form of BaAu₂In₂, in space group Pnma, lies 31 meV per atom below the crystal."]}, "run_times": {"this_property": ["r²SCAN single point with independent-particle optics (10 atoms, 240 k-points, 162 bands, k·p interpolation between the k-points): 54 s on 16 vCPUs (Intel Xeon)."]}}